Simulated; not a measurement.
{"formula": "K2TcI2Br4", "space_group": "C2/m", "property": "Bader charges", "method": {"name": "r²SCAN+rVV10, with Bader's analysis of the density", "program": "our DFT code", "known_error": "In our tests on over 100 crystals, our DFT code's and VASP's mean charges of an element differed by 0.01 e in the median, and by about 0.3 e at most, in perchlorates, where our DFT code's match a calculation with all the electrons."}, "notes": ["A Bader charge is not an oxidation state: in a salt it's usually smaller, and in an alloy it also counts how the atoms share the space.", "Our own script averages the atoms' charges, and gives any maximum of the density on a bond between two like atoms of a non-metal or metalloid to those atoms.", "The values leave out spin–orbit coupling.", "The remaining notes are on the crystal's structure and ground state.", "Without a U, the gap in r²SCAN+rVV10 of a compound with moments on an open d shell can be several times too narrow.", "With spin–orbit coupling a gap in r²SCAN+rVV10 is usually too narrow, so it needn't be nearer the real one than the gap without.", "r²SCAN+rVV10 can choose the wrong magnetic order, or give one to a crystal that really has none."], "structure": {"cell": {"a": 13.023, "b": 7.387, "c": 7.544, "beta": 124.51}, "sites": [["K", "4i", 0.25, 0, 0.7836], ["Tc", "2a", 0, 0, 0], ["I", "4i", 0.2504, 0, 0.3169], ["Br", "8j", 0.0328, 0.2404, 0.7993]], "relaxed_in": "r²SCAN+rVV10", "starting_structure": "a calculated one from the Alexandria database"}, "values": {"mean_charges_e": {"K": 0.86, "Tc": 1.3, "I": -0.43, "Br": -0.54}, "mean_basin_volumes_Å3": {"K": 22.8, "Tc": 14.5, "I": 45.5, "Br": 37.0}}, "ground_state": {"method": "r²SCAN+rVV10", "program": "our DFT code", "energy_above_hull_meV_per_atom": 10, "magnetic_order": "antiferromagnetic"}, "run_times": {"this_property": ["Our DFT code, r²SCAN+rVV10 single point with Bader charges (18 atoms, 64 k-points, spin-polarised): 39 s on 16 vCPUs (Intel Xeon)."]}}